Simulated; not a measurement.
{"formula": "Ba2Si3O8", "space_group": "P2_1", "property": "band gap under pressure", "method": {"name": "r²SCAN, from cells of slightly less and more volume with the shape and atoms relaxed, at 0 K", "program": "dft", "known_error": "In our tests of r²SCAN on nine mostly stiff crystals without moments, the gap's dE/d ln V was on average 1.0 eV from the measured one and its dE/dP 7 meV per GPa, though a soft crystal's error per GPa can be many times that."}, "notes": ["The remaining notes are on the crystal's structure and ground state.", "The gap in r²SCAN is typically 20 to 30% too narrow, by our tests."], "values": {"gap_slope_with_pressure_meV_per_GPa": 62.4, "gap_slope_with_log_volume_eV": -3.89, "least_direct_gap_slope_with_log_volume_eV": -3.89, "hydrostatic_bulk_modulus_GPa": 62.3}, "structure": {"cell": {"a": 12.471, "b": 4.693, "c": 13.992, "beta": 93.49}, "sites": [["Ba", "2a", 0.0819, 0, 0.1108], ["Ba", "2a", 0.083, 0.9548, 0.6113], ["Ba", "2a", 0.356, 0.4677, 0.5308], ["Ba", "2a", 0.3568, 0.4557, 0.0328], ["Si", "2a", 0.1497, 0.0222, 0.3886], ["Si", "2a", 0.1506, 0.9312, 0.8884], ["Si", "2a", 0.2236, 0.4324, 0.7753], ["Si", "2a", 0.2239, 0.5289, 0.2758], ["Si", "2a", 0.4715, 0.5256, 0.812], ["Si", "2a", 0.4749, 0.5269, 0.3123], ["O", "2a", 0.0293, 0.9532, 0.4153], ["O", "2a", 0.0309, 0.0097, 0.9152], ["O", "2a", 0.1409, 0.6032, 0.8424], ["O", "2a", 0.1468, 0.356, 0.3474], ["O", "2a", 0.184, 0.8576, 0.2899], ["O", "2a", 0.1898, 0.1004, 0.7923], ["O", "2a", 0.213, 0.4495, 0.1659], ["O", "2a", 0.2135, 0.4991, 0.6644], ["O", "2a", 0.2352, 0.9541, 0.9787], ["O", "2a", 0.2347, 0.9819, 0.4778], ["O", "2a", 0.3429, 0.49, 0.8272], ["O", "2a", 0.3457, 0.497, 0.3252], ["O", "2a", 0.4649, 0.9469, 0.5887], ["O", "2a", 0.4657, 0.9445, 0.0901], ["O", "2a", 0.4962, 0.8587, 0.7855], ["O", "2a", 0.4987, 0.3593, 0.7136]], "relaxed_in": "r²SCAN", "starting_structure": "a calculated one from the Materials Project"}, "ground_state": {"method": "r²SCAN", "program": "dft", "energy_above_hull_meV_per_atom": 0, "band_gap_eV": 5.2, "magnetic_order": "none"}, "notes_on_the_results": {"notes": ["With 2% less and more volume (steps of 0.02 in ln V), and the shape and atoms relaxed, the pressure changes by +1.30 and −1.19 GPa, which is a bulk modulus of 62.3 GPa. Each 1% of volume changes a by 0.35%, b by 0.39% and c by 0.26%, and the angles too.", "The r²SCAN gap changes by +77 meV when squeezed and by −79 meV when stretched, so dE/d ln V is −3.89 eV and dE/dP is 62.4 meV per GPa.", "The gap stays direct, so the least direct gap has nearly the same slope."]}, "run_times": {"this_property": ["r²SCAN relaxation in a fixed cell, 7 runs (52 atoms, 48 k-points): from 2.5 min (5 steps) to 6.9 min (9 steps) on 16 vCPUs, summing to 28 min.", "r²SCAN single point with band energies, 3 runs (52 atoms, 12 k-points): from 36 s (bands at 18 k-points) to 2.0 min (bands at 48 k-points) on 16 vCPUs, summing to 3.8 min.", "Together these used 8.4 vCPU-hours."]}}